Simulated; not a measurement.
{"formula": "Sr2PdAu3Ge4", "space_group": "P-4m2", "property": "Mössbauer parameters", "of": {"nucleus": "197Au"}, "method": {"name": "r²SCAN", "program": "dft", "known_error": "Those of linear gold(I) were 11 to 38% too small, and those of square-planar gold(III) up to 1.9 mm/s off, most of all where the measured one is near zero."}, "notes": ["Spin–orbit coupling is left out, which can move the gradients at and beside Au. In our tests it moved some heavy elements' by next to nothing, and Bi's in Bi₂Se₃ by over half.", "The line was fitted to shifts from −1.47 to +2.45 mm/s, so one outside that range may be further off."], "caution": "Some of these results are doubtful; see the notes after them.", "values": {"sites": {"Au1": {"isomer_shift_mm_per_s": null, "quadrupole_splitting_mm_per_s": 0.46, "Vzz_1e21_V_per_m2": 4.36, "asymmetry": 0, "Vzz_axis": "along c"}, "Au2": {"isomer_shift_mm_per_s": null, "quadrupole_splitting_mm_per_s": -0.2, "Vzz_1e21_V_per_m2": -1.92, "asymmetry": 0.04, "Vzz_axis": "along c (towards a neighbouring Ge)"}}}, "structure": {"cell": {"a": 4.494, "c": 10.454}, "sites": [["Sr", "2g", 0, 0.5, 0.247], ["Pd", "1a", 0, 0, 0], ["Au", "1b", 0.5, 0.5, 0], ["Au", "2g", 0, 0.5, 0.6334], ["Ge", "1c", 0.5, 0.5, 0.5], ["Ge", "1d", 0, 0, 0.5], ["Ge", "2g", 0, 0.5, 0.8786]], "relaxed_in": "r²SCAN", "starting_structure": "a calculated one from the Alexandria database"}, "ground_state": {"method": "r²SCAN", "program": "dft", "energy_above_hull_meV_per_atom": 12, "magnetic_order": "none"}, "notes_on_the_results": {"notes": ["The parameters are for atoms at rest. Velocities are for the γ ray of 77.3 keV. The splitting has the sign of eQVzz, for the ground level's tabulated quadrupole moment Q of +547 mb (Stone, IAEA, INDC(NDS)-0833, 2021). A site's number counts its element's sites in the structure's order.", "At Au1 the isomer shift comes out as +2.98 mm/s.", "At Au1, a coarser mesh of k-points changes the quadrupole splitting by 0.02 mm/s.", "At Au2 the isomer shift comes out as +3.70 mm/s.", "At Au2, a coarser mesh of k-points changes the quadrupole splitting by 0.05 mm/s.", "By Löwdin's projections in the DFT code, Au1's d orbitals hold 9.57 electrons, and dxy + dx²−y² − (dxz + dyz)/2 − dz² is −0.01, with z along the axis of Vzz; Au2's d orbitals hold 9.54 electrons, and dxy + dx²−y² − (dxz + dyz)/2 − dz² is −0.01, with z along the axis of Vzz. These counts move charge from anions to cations, so they compare only between sites with like neighbours, and to about 0.03 electron. A positive imbalance makes Vzz more positive, but uneven p orbitals, which aren't counted, often outweigh it.", "The isomer shift is against a source in Pt, from the density at the nucleus by a straight line that is fitted to the measured shifts of 12 sites. It misses those by nearly a fifth of their range, so the shift isn't given as a value."]}, "run_times": {"this_property": ["r²SCAN single point with electric field gradients (10 atoms, 1,960 k-points): 2.9 min on 4 vCPUs (Intel Xeon).", "r²SCAN single point with electric field gradients on a coarser k-mesh as a check (10 atoms, 864 k-points): 1.7 min on 4 vCPUs (Intel Xeon).", "r²SCAN single point (10 atoms, 432 k-points): 46 s on 4 vCPUs (AMD EPYC).", "Together these used 21 vCPU-minutes."]}}